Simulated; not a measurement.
{"formula": "CsSO2F", "space_group": "Pnma", "property": "Bader charges", "method": {"name": "r²SCAN, with Bader's analysis of the density", "program": "our DFT code", "known_error": "In our tests on over 100 crystals, our DFT code's and VASP's mean charges of an element differed by 0.01 e in the median, and by about 0.3 e at most, in perchlorates, where our DFT code's match a calculation with all the electrons."}, "notes": ["A Bader charge is not an oxidation state: in a salt it's usually smaller, and in an alloy it also counts how the atoms share the space.", "Our own script averages the atoms' charges, and gives any maximum of the density on a bond between two like atoms of a non-metal or metalloid to those atoms.", "The remaining notes are on the crystal's structure and ground state.", "The gap in r²SCAN is typically 20 to 30% too narrow, by our tests."], "values": {"mean_charges_e": {"Cs": 0.92, "S": 2.53, "O": -1.39, "F": -0.68}, "mean_basin_volumes_Å3": {"Cs": 36.2, "S": 14.7, "O": 18.7, "F": 17.1}}, "structure": {"cell": {"a": 7.868, "b": 6.734, "c": 7.96}, "sites": [["Cs", "4c", 0.1414, 0.25, 0.1112], ["S", "4c", 0.0648, 0.25, 0.6323], ["O", "8d", 0.0965, 0.0695, 0.7315], ["F", "4c", 0.2496, 0.25, 0.5076]], "relaxed_in": "r²SCAN", "starting_structure": "a calculated one from the Materials Project"}, "ground_state": {"method": "r²SCAN", "program": "our DFT code", "energy_above_hull_meV_per_atom": 53, "magnetic_order": "none"}, "run_times": {"this_property": ["Our DFT code, r²SCAN single point with Bader charges (20 atoms, 96 k-points): 34 s on 4 vCPUs (AMD EPYC)."]}}